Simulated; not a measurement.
{"formula": "AgScSnSe3", "space_group": "Pnma", "property": "refractive index and optical absorption", "method": {"name": "r²SCAN+rVV10 by independent particles, moved to HSE06's gap, without excitons, local fields, phonons or spin–orbit coupling", "program": "dft", "known_error": "In our tests on 54 crystals with direct gaps over 1.2 eV, it missed the refractive index measured below the gap by 3% on average, while Abbe numbers were about a quarter too high, and absorption near the edge was often only half the measured."}, "notes": ["The onsets share the error of HSE06's gap. In our tests on 80 compounds of Cu or Ag, HSE06 missed the measured gap by 0.35 eV on average, and was usually too narrow.", "Coordinates of k are in the reciprocal axes of the conventional cell.", "The remaining notes are on the crystal's structure and ground state.", "r²SCAN+rVV10 puts Cu's and Ag's filled d levels too high, so such a compound's gap is typically 0.6 to 1.1 eV too narrow, and can close."], "values": {"refractive_index_at_long_wavelengths": 3.28, "electronic_permittivity": 10.8, "refractive_index_at_589_nm": 4.56, "refractive_index_at_589_nm_by_polarisation": {"along a": 3.86, "along b": 4.57, "along c": 5.21}, "birefringence_at_long_wavelengths": 0.292, "birefringence_at_589_nm": 1.352, "abbe_number": null, "onset_of_direct_absorption_at_1_per_μm_eV": 1.75, "onset_above_band_gap_eV": 0.41, "onset_of_direct_absorption_at_10_per_μm_eV": 2.01, "direct_absorption_at_589_nm_per_μm": 20, "efficiency_of_an_ideal_solar_cell_0.5_μm_thick_by_direct_absorption_percent": 20.8}, "structure": {"cell": {"a": 12.485, "b": 3.839, "c": 12.303}, "sites": [["Ag", "4c", 0.1932, 0.25, 0.0984], ["Sc", "4c", 0.4843, 0.25, 0.8537], ["Sn", "4c", 0.3236, 0.25, 0.4152], ["Se", "4c", 0.0101, 0.25, 0.1937], ["Se", "4c", 0.2679, 0.25, 0.7894], ["Se", "4c", 0.3953, 0.25, 0.0528]], "relaxed_in": "r²SCAN+rVV10", "starting_structure": "a calculated one from the Open Quantum Materials Database"}, "ground_state": {"method": "r²SCAN+rVV10", "program": "dft", "energy_above_hull_meV_per_atom": 87, "magnetic_order": "none"}, "notes_on_the_results": {"notes": ["Every transition is moved up by 0.40 eV, which makes the least direct gap 1.63 eV, as in HSE06. The band gap in HSE06 is 1.34 eV, and without phonons nothing is absorbed between the two.", "The transition across r²SCAN+rVV10's least direct gap, at a point near k = (0.22, 0, 0), is weak: its Kane energy 2|p|²/m is 0.33 eV, as a mean over polarisations (0.00 along a, 0.00 along b and 0.98 along c). The first transition at that point whose mean Kane energy is 1 eV or more lies 0.48 eV higher.", "Some polarisation reaches 1 per μm at 1.65 eV, and at 1.89 eV all of them do, a spread of 0.24 eV. By axis, it is first reached at 1.89 eV along a, 1.83 eV along b and 1.65 eV along c.", "Up to 9 eV, the mean ε₂, smoothed by 0.1 eV, has peaks of 13 at 3.0 eV and 13 at 3.8 eV.", "Light of 589 nm lies above the direct gap, so the index there is the real part of a complex one, which we haven't tested and which can change fast with the wavelength. The mean index doesn't rise from 656 nm to 486, where it is 4.23 and 4.05, so it has no Abbe number.", "Sunlight (AM1.5G) offers 35.1 mA/cm² above the band gap of 1.34 eV, of which a film 500 nm thick on a mirror, with no reflection at its front, absorbs 22.0 by direct transitions. With only the radiative loss of a perfect absorber with that gap, a film's efficiency would be 20.8%."]}, "run_times": {"this_property": ["HSE06 single point with band energies (24 atoms, 32 k-points, bands at 5 k-points): 43 s on 32 vCPUs (AMD EPYC).", "HSE06 single point (24 atoms, 32 k-points): 35 s on 32 vCPUs (Intel Xeon).", "r²SCAN+rVV10 single point with independent-particle optics (24 atoms, 81 k-points, 312 bands, k·p interpolation between the k-points): 72 s on 16 vCPUs (Intel Xeon).", "r²SCAN+rVV10 single point with independent-particle optics (24 atoms, 81 k-points, 1 k-point for the optics, 56 empty bands): 36 s on 16 vCPUs (Intel Xeon).", "Together these used 70 vCPU-minutes."]}}